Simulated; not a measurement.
{"material": "amorphous Si₃₅B₂₈Ca₂₂Al₁₅ oxide", "family": "silicate glasses and oxynitrides", "design": {"base": "Si", "second": "B", "second_percent": 28, "third": "Al", "third_percent": 15, "fourth": "Ca", "fourth_percent": 22, "nitrogen": 0}, "nominal_atomic_percent": {"Al": 5.85, "B": 10.92, "Ca": 8.58, "O": 61.01, "Si": 13.65}, "method": "The learned potential PET-MAD-S 1.6 cooled 6 melts of about 100 atoms (starting temperature 3900 to 4400 K) at 110 to 120 K/ps, with its pressure corrected to DFT's, to 45% of their starting temperature, and then to 300 K in a few ps. r²SCAN+rVV10 then relaxed each glass's atoms and volume at 0 K. Springs kept the hot anions from pairing. So fast a quench leaves more disorder than a real glass has, and the composition may really crystallise or unmix. VASP then calculated the cells in r²SCAN+rVV10 at one k-point, without spin. A cell counts as relaxed if no force is over 0.15 eV/Å. A learned potential proposes how the ions follow a strain or a field, and directions in which it slides are pinned. That can leave one cell's modulus a fifth too high. The moduli are Voigt's averages, an upper bound. Neighbours are counted within 1.32 times the cation's usual distance to its three nearest anions, and their means are over the cations. The mean bond length averages each kind of bond's median. The formation energy is from the elements' crystals and molecules, whose runs had their own cutoff and k-meshes, with no correction. The electrons' responses are plain r²SCAN's. The spectrum is of independent electrons on a finer mesh, with the empty bands raised by HSE06's shift. Tauc's line is fitted where α is 30,000 to 200,000 per cm, and no gap is given where it ends well below the cells' lowest transitions. The index is at 633 nm, from ε∞ in a finite field, with that spectrum's dispersion.", "check_against_measurements": {"summary": "Against measurements on dense films and bulk glasses of oxides and oxynitrides, this method's mean error, and its root-mean-square error in a change, were: density 1% low and 5% (45 cases); Young's modulus 18% low and 21% (29 cases); index 1% high and 3% (34 cases); dielectric constant κ 3% low and 37% (76 cases); Tauc gap 13% low and 23% (31 cases, and 1 with no value). Over amorphous materials of all sorts, they were 1% high and 2% for 50 bond lengths, and 1% high and 13% for 53 coordination numbers. No formation energy or thermal conductivity was compared.", "properties": {"density": {"bar": "met", "least_change_taken_as_resolved": "12%"}, "Young's modulus": {"bar": "missed, with an error in a change of 21% (23% among films), against a bar of 11% and 64% for predicting no change", "least_change_taken_as_resolved": "26%"}, "refractive index": {"bar": "missed, with an error in a change of 4.1% among films, against a bar of 3.5% and 19% for predicting no change", "least_change_taken_as_resolved": "7%"}, "dielectric constant κ": {"bar": "missed, with an error in a change of 37% (45% among films), against a bar of 15% and 90% for predicting no change", "least_change_taken_as_resolved": "57%"}, "Tauc gap": {"bar": "missed, with an error in a change of 23%, against a bar of 9% and 39% for predicting no change", "least_change_taken_as_resolved": "26%"}, "mean bond length": {"bar": "missed, with an error in a change of 2.7% among films, against a bar of 2% and 22% for predicting no change", "least_change_taken_as_resolved": "4%"}, "mean coordination number": {"bar": "missed, with an error in a change of 13% (15% among films), against a bar of 10% and 69% for predicting no change", "least_change_taken_as_resolved": "17%"}}}, "density_g_per_cm3": {"mean": 2.465, "standard_error": 0.038, "cells": 6}, "youngs_modulus_gpa": {"mean": 59.637, "standard_error": 2.82, "cells": 6}, "refractive_index": {"mean": 1.551, "standard_error": 0.013, "cells": 4}, "static_dielectric_constant": {"mean": 6.207, "standard_error": 0.252, "cells": 4}, "tauc_gap_ev": {"mean": 6.931, "standard_error": 0.07, "cells": 4}, "mean_coordination": {"mean": 4.253, "standard_error": 0.046, "cells": 6}, "mean_bond_length_angstrom": {"mean": 1.846, "standard_error": 0.008, "cells": 6}, "formation_energy_ev_per_atom": {"mean": -2.997, "standard_error": 0.005, "cells": 6}, "reuss_lower_bound_on_youngs_modulus_gpa": 50.942, "neighbours": {"Al": {"O": {"number": 4.229, "median_distance_angstrom": 1.764}}, "B": {"O": {"number": 3.031, "median_distance_angstrom": 1.376}}, "Ca": {"O": {"number": 6.216, "median_distance_angstrom": 2.403}}, "O": {"Al": {"number": 0.405, "median_distance_angstrom": 1.764}, "B": {"number": 0.54, "median_distance_angstrom": 1.376}, "Ca": {"number": 0.868, "median_distance_angstrom": 2.403}, "Si": {"number": 0.901, "median_distance_angstrom": 1.627}}, "Si": {"O": {"number": 4.012, "median_distance_angstrom": 1.627}}}, "spectrum": {"note": "Near and below the gap it includes the defect states that so fast a quench leaves.", "photon_energy_ev": [5.9, 6.4, 6.9, 7.4, 7.9, 8.4, 8.9, 9.4, 9.9], "epsilon_2": [0.001, 0.012, 0.041, 0.1, 0.258, 0.539, 0.961, 1.449, 1.939]}, "notes_on_the_results": {"remarks": ["HSE06's highest filled and lowest empty levels at Γ, which may be a defect's, lie 5.81, 5.96, 6.09, 5.87 eV apart in the cells. It puts the six levels on each side of the gap 1.20 eV further apart, on average, than r²SCAN does.", "Tauc's line is fitted to the cells' mean r²SCAN spectrum of independent electrons, raised by that much, where α is 30,000 to 200,000 cm⁻¹. α first reaches 10,000 cm⁻¹ at 7.00 eV and 100,000 cm⁻¹ at 8.30 eV.", "The cells' own indices are 1.518, 1.548, 1.554, 1.584, and those cells' mean density is 2.454 g/cm³."]}, "run_times": ["melt and quench on the learned potential PET-MAD-S 1.6 (with VASP's single points, to correct its pressure), 6 runs (98 to 102 atoms): 2,841 to 8,185 s each on 4 vCPUs (AMD EPYC, Intel Xeon).", "r²SCAN+rVV10 relaxation in VASP, 6 runs (98 to 102 atoms): 354 to 1,032 s each on 16 vCPUs (AMD EPYC, Intel Xeon).", "r²SCAN response to a field in VASP, 4 runs (98 to 100 atoms): 1,713 to 2,471 s each on 16 vCPUs (AMD EPYC).", "r²SCAN+rVV10 force constants in VASP, 4 runs (98 to 100 atoms): 540 to 952 s each on 16 vCPUs (AMD EPYC, Intel Xeon).", "r²SCAN+rVV10 elastic constants in VASP, 6 runs (98 to 102 atoms): 854 to 1,527 s each on 16 vCPUs (AMD EPYC, Intel Xeon).", "HSE06 levels in VASP, 4 runs (98 to 100 atoms): 184 to 236 s each on 16 vCPUs (AMD EPYC).", "r²SCAN optical spectrum in VASP, 4 runs (98 to 100 atoms): 347 to 797 s each on 16 vCPUs (AMD EPYC, Intel Xeon).", "r²SCAN response to a field in VASP (again, by damped steps, as the Born charges had missed their sum rule), 2 runs (100 atoms): 1,430 to 1,923 s each on 16 vCPUs (AMD EPYC, Intel Xeon)."]}